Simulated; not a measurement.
{"formula": "PbSn3Te4", "space_group": "Pm-3m", "property": "phonon-limited carrier mobility", "of": {"carriers": "holes"}, "method": {"name": "An attempt at the Boltzmann equation with all phonons and electron–phonon matrix elements in PBEsol at the structure given", "program": "ABINIT 10.8.3"}, "notes": ["The remaining notes are on the crystal's structure and ground state.", "Without spin–orbit coupling, the gap in r²SCAN+rVV10 of a compound of Pb, Bi or Po can be far wider than the real one, as it is in PbTe and Bi₂Te₃."], "caution": "Some of these results are doubtful; see the notes after them.", "values": {"drift_mobility_300K_cm2_per_V_s": null}, "structure": {"cell": {"a": 6.375}, "sites": [["Pb", "1a", 0, 0, 0], ["Sn", "3c", 0, 0.5, 0.5], ["Te", "1b", 0.5, 0.5, 0.5], ["Te", "3d", 0.5, 0, 0]], "relaxed_in": "r²SCAN+rVV10", "starting_structure": "an ordered model of a disordered alloy, made by putting other elements into a structure from the Materials Project or the Crystallography Open Database and relaxing it with the learned potential PET-OMat"}, "ground_state": {"method": "r²SCAN+rVV10", "program": "our DFT code", "energy_above_hull_meV_per_atom": 5, "magnetic_order": "none"}, "notes_on_the_results": {"notes": ["No value is given, since we calculate the scattering in PBEsol, in which this crystal's valence and conduction bands overlap or lie under 0.1 eV apart, or else meet once spin–orbit coupling is added."], "on_the_method": {"known_error": "It leaves out defects, dopants, polarons and two-phonon scattering, and our tests, in which ten mobilities came out 0.7 to 3.2 times those measured, had no run that failed a check, as this one did."}}, "run_times": {"this_property": ["ABINIT, PBEsol search for band valleys with its ground state (8 atoms): 1.9 min on 32 vCPUs (AMD EPYC)."]}}